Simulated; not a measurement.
{"formula": "RuC3O3Br2", "space_group": "C2/m", "property": "relaxed structure and formation energy", "method": {"name": "r²SCAN+rVV10", "program": "dft", "known_error": "On crystals of molecules or chains in our tests, it missed measured formation enthalpies by 0.07 eV per atom and volumes by 3% on average. Its competing phases and elements may have used any of our builds. Put on one zero, their energies agreed within 0.13 meV per atom in nine of ten, but about one magnetic run in fifty ended in another state."}, "notes": ["A learned potential took the relaxation's first steps, and DFT finished it. No distortion of lower symmetry was looked for, except any that an order of spins or orbitals brings, so the crystal may be unstable against one.", "The hull is built from a list of measured and predicted phases of these elements, in the same method. Most of those were relaxed by a learned potential and then loosely by DFT, which in a few left the potential's cell as it was.", "In our tests the cohesive energies of 22 transition metals missed by 0.4 eV per atom on average, and a compound carries its elements' errors in proportion.", "The cohesive energy is relative to free atoms, and not to free molecules.", "A label such as C1 counts that element's sites, in the structure's order.", "Our list of phases has no other structure of this formula, so none was compared.", "In a crystal of molecules, the gap in r²SCAN+rVV10 was typically 35 to 45% narrower than by G₀W₀ in our tests."], "structure": {"cell": {"a": 10.514, "b": 7.354, "c": 9.212, "beta": 107.31}, "sites": [["Ru", "4i", 0.0645, 0, 0.2154], ["C", "4i", 0.2438, 0, 0.209], ["C", "8j", 0.0963, 0.1873, 0.3606], ["O", "4i", 0.353, 0, 0.2139], ["O", "8j", 0.112, 0.3045, 0.4445], ["Br", "4g", 0, 0.2401, 0], ["Br", "4i", 0.1758, 0, 0.7708]], "relaxed_in": "r²SCAN+rVV10", "before_relaxation": {"source": "a calculated one from the Materials Project", "space_group": "C2/m", "cell": {"a": 10.876, "b": 7.504, "c": 9.567, "beta": 106.36}, "sites": [["Ru", "4i", 0.0634, 0, 0.2113], ["C", "4i", 0.2378, 0, 0.2024], ["C", "8j", 0.0937, 0.1848, 0.3522], ["O", "4i", 0.3444, 0, 0.2055], ["O", "8j", 0.1093, 0.3005, 0.4346], ["Br", "4g", 0, 0.2373, 0], ["Br", "4i", 0.171, 0, 0.7745]]}}, "values": {"formation_energy_eV_per_atom": -0.764, "energy_above_hull_meV_per_atom": 48, "cohesive_energy_eV_per_atom": 5.36, "band_gap_eV": 2.57, "gap_is_direct": false, "least_direct_gap_eV": 2.6, "density_g_per_cm3": 3.37, "volume_Å3_per_atom": 18.89, "magnetic_order": "none", "dimensions_of_bonding": 0, "is_polar": false, "nearest_neighbours_Å": {"C–O": 1.14, "Ru–C": 1.88, "Ru–Br": 2.57}, "neighbours": {"Ru": "3 C (2 at 1.88 and 1 at 1.90 Å) and 3 Br (1 at 2.57 and 2 at 2.59 Å) [RuC₃Br₃ octahedron, angles 86 to 94°]", "C1 and C2": "1 O at 1.14 Å and 1 Ru at 1.88 to 1.90 Å (O–C–Ru 176 to 177°)", "O1 and O2": "1 C at 1.14 Å", "Br1": "2 Ru at 2.59 Å (94° apart)", "Br2": "1 Ru at 2.57 Å"}, "shortest_distances_of_other_pairs_Å": {"Ru–Ru": 3.79}, "lowest_mixture_of_other_formulas": [{"formula": "CO2", "space_group": "Pa-3", "share_of_atoms": 0.5, "formation_energy_eV_per_atom": -1.384, "structure_is_from": "the Materials Project"}, {"formula": "RuBr3", "space_group": "Pmmn", "share_of_atoms": 0.296, "formation_energy_eV_per_atom": -0.405, "structure_is_from": "the Materials Project"}, {"formula": "C", "share_of_atoms": 0.167}, {"formula": "Ru", "share_of_atoms": 0.037}], "energy_above_that_mixture_meV_per_atom": 48}, "notes_on_the_results": {"notes": ["Through its 3 Br, Ru shares an edge with 1 Ru. That count leaves out C and O.", "The strongest bonds, judged by their lengths, form separate Ru₂C₆O₆Br₄ groups, and the shortest contact between those is O–O at 2.83 Å.", "The formation energy is relative to hcp Ru, graphite, O₂ molecules and solid Br₂.", "No moments survive from a start with parallel spins.", "The band gap is indirect, from Γ to a point near k = (0.04, 0.29, 0.44). The least direct gap lies at a point near k = (0, 0.17, 0.5). Here k is in the reciprocal axes of the conventional cell."]}, "run_times": {"relaxation_and_ground_state": ["r²SCAN+rVV10 single point (18 atoms, 30 k-points, spin-polarised): 34 s on 4 vCPUs (Intel Xeon Platinum 8175M).", "r²SCAN+rVV10 relaxation (18 atoms, 30 k-points, 11 steps): 26 s on 4 vCPUs (AMD EPYC 9R45).", "r²SCAN+rVV10 relaxation (18 atoms, 128 k-points, 2 steps): 3 s on one H100 GPU.", "r²SCAN+rVV10 single point with band energies, 3 runs (18 atoms, 30 k-points): from 11 s (bands at 15 k-points) to 30 s (bands at 48 k-points) on 4 vCPUs, summing to 58 s.", "Together these used 7.9 vCPU-minutes and 3 s of an H100."]}}